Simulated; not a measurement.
{"formula": "K2Pt(H2O2)(CN)4", "space_group": "C2/c", "property": "effective masses", "method": {"name": "r²SCAN without spin–orbit coupling or phonons, as the bare bands' conductivity masses, averaged over each edge's carriers at 300 K", "program": "The DFT code and BoltzTraP2 26.3.1", "known_error": "In our tests against HSE06 with spin–orbit coupling, r²SCAN's mean masses were 8% off for the electrons of 12 semiconductors and 13% off for the holes of nine, which were mostly too light."}, "notes": ["A carrier's mass is the harmonic mean over directions.", "The distance to the next band is the least at one k-point, among the states within 0.1 eV of the edge.", "Spin–orbit coupling on its heavy atoms can change the masses markedly.", "Values are capped at 50 mₑ. A heavier mass is only rough, and the interpolation's noise can make it far too light.", "The remaining notes are on the crystal's structure and ground state.", "In our tests on compounds of Rh, Ir, Pd, Pt or Au with oxygen or a halogen, the gap in r²SCAN was typically 30 to 50% narrower than HSE06's, which may itself be too wide.", "With spin–orbit coupling a gap in r²SCAN is usually too narrow, so it needn't be nearer the real one than the gap without."], "values": {"electron_mass_mₑ": 0.54, "electron_masses_by_direction_mₑ": {"along c": 0.19, "along b": 6.5, "normal to the bc plane": 7.5}, "electron_density_of_states_mass_mₑ": 1.6, "effective_density_of_conduction_states_at_300_K_per_cm3": 4.9e+19, "conduction_bottom_at": "Γ", "distance_to_the_next_conduction_band_eV": 2.31, "hole_mass_mₑ": 0.53, "hole_masses_by_direction_mₑ": {"along c": 0.18, "normal to the bc plane": "over 50", "along b": "over 50"}, "hole_density_of_states_mass_mₑ": 4.3, "effective_density_of_valence_states_at_300_K_per_cm3": 2.3e+20, "valence_top_at": "Γ", "distance_to_the_next_valence_band_eV": 1.69}, "structure": {"cell": {"a": 13.403, "b": 11.192, "c": 6.532, "beta": 105.38}, "sites": [["K", "8f", 0.1666, 0.358, 0.1994], ["Pt", "4a", 0, 0, 0], ["C", "8f", 0.0537, 0.1651, 0.5182], ["C", "8f", 0.1429, 0.0634, 0.0742], ["O", "8f", 0.0558, 0.4442, 0.7903], ["N", "8f", 0.0839, 0.2629, 0.5251], ["N", "8f", 0.2267, 0.1014, 0.1172], ["H", "8f", 0.0757, 0.3838, 0.6977]], "relaxed_in": "r²SCAN", "starting_structure": "a calculated one from the Open Quantum Materials Database"}, "ground_state": {"method": "r²SCAN", "program": "dft", "energy_above_hull_meV_per_atom": 330, "magnetic_order": "none"}, "notes_on_the_results": {"notes": ["Holes, whose edge lies at Γ: 0.18 mₑ along c, 870 normal to the bc plane and 1100 along b, with a harmonic mean of 0.53. Their density-of-states mass, with all bands and valleys, is 4.34 mₑ. At the edge's own wavevector, the next band lies 1.81 eV lower. Among the states within 0.1 eV of the edge, that vertical distance falls to about 1.69 eV."]}, "run_times": {"this_property": ["r²SCAN single point with band energies, 6 runs (30 atoms, 24 k-points): from 13 s (bands at 44 k-points) to 36 s (bands at 320 k-points) on 16 vCPUs (AMD EPYC), summing to 2.5 min.", "BoltzTraP2, band interpolation and Boltzmann transport (30 atoms, 2 bands, 632 irreducible k-points): 23 s on 4 vCPUs (Intel Xeon).", "Together these used 41 vCPU-minutes."]}}